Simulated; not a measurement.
{"formula": "MnRhCuGa", "space_group": "F-43m", "property": "Bader charges", "method": {"name": "r²SCAN, with Bader's analysis of the density", "program": "our DFT code", "known_error": "In our tests on over 100 crystals, our DFT code's and VASP's mean charges of an element differed by 0.01 e in the median, and by about 0.3 e at most, in perchlorates, where our DFT code's match a calculation with all the electrons."}, "notes": ["A Bader charge is not an oxidation state: in a salt it's usually smaller, and in an alloy it also counts how the atoms share the space.", "Our own script averages the atoms' charges, and gives any maximum of the density on a bond between two like atoms of a non-metal or metalloid to those atoms.", "Electrons between the atoms, as in an electride, count as an atom's unless the density has a maximum there.", "The remaining notes are on the crystal's structure and ground state.", "r²SCAN can give a metal moments that are too large, or that the real one lacks, and can choose the wrong order."], "caution": "The crystal's structure or ground state is in some doubt; see the notes after the results.", "values": {"mean_charges_e": {"Mn": 0.78, "Rh": -0.98, "Cu": -0.13, "Ga": 0.33}, "mean_basin_volumes_Å3": {"Mn": 10.7, "Rh": 17.9, "Cu": 12.5, "Ga": 12.6}}, "structure": {"cell": {"a": 5.99}, "sites": [["Mn", "4a", 0, 0, 0], ["Rh", "4c", 0.25, 0.25, 0.25], ["Cu", "4d", 0.75, 0.75, 0.75], ["Ga", "4b", 0.5, 0.5, 0.5]], "relaxed_in": "r²SCAN", "starting_structure": "a calculated one from the Open Quantum Materials Database"}, "ground_state": {"method": "r²SCAN", "program": "our DFT code", "energy_above_hull_meV_per_atom": 70, "magnetic_order": "antiferromagnetic"}, "notes_on_the_results": {"notes": ["The remaining notes are on the crystal's structure and ground state.", "In its magnetic order, a distortion strains the crystal by up to 0.2% and shifts atoms by up to 0.03 Å, which is averaged out in the structure that is given."]}, "run_times": {"this_property": ["Our DFT code, r²SCAN single point with Bader charges (8 atoms, 864 k-points, spin-polarised): 68 s on 4 vCPUs (AMD EPYC)."]}}